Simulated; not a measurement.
{"formula": "SmAlO3", "space_group": "Pnma", "property": "the elastic constants, and the bulk, shear and Young's moduli, in a hybrid", "method": {"name": "small strains in a hybrid, starting from the crystal as relaxed in r²SCAN0", "program": "dft", "run_in": "r²SCAN0", "as_run": ["The DFT code strained the relaxed crystal in r²SCAN0. Its stresses are corrected for a coarse k-mesh by runs of r²SCAN."], "in_general": "The crystal is strained slightly along each independent direction, in the hybrid that relaxed it and its own magnetic order. Each cell's atoms are relaxed on a coarse k-mesh, and r²SCAN's change of stress on a fine one corrects for that, except in a magnetic or correlated insulator, or where a strain nearly closes r²SCAN's gap. The moduli are Hill's means at 0 K. The DFT code relaxes the crystal and each strained cell's atoms, and gives the stresses. Our own scripts combine them and fit the constants.", "caveats": ["Our PAW files hold the 4f electrons of Sm in the core, as those of a trivalent ion, so its 4f moments and levels are left out unless a method treats that shell by name."]}, "notes": ["The DFT code strained the relaxed crystal in r²SCAN0. Its stresses are corrected for a coarse k-mesh by runs of r²SCAN."], "structure": {"cell": {"a": 5.26, "b": 7.424, "c": 5.256}, "sites": [["Sm", "4c", 0.0283, 0.25, 0.4933], ["Al", "4a", 0, 0, 0], ["O", "4c", 0.4902, 0.25, 0.5661], ["O", "8d", 0.2234, 0.5353, 0.724]], "relaxed_in": "r²SCAN0", "starting_structure": "a measured one from the Crystallography Open Database"}, "values": {"bulk_modulus_in_GPa": 210, "shear_modulus_in_GPa": 133, "Young's_modulus_in_GPa": 329}, "notes_on_the_results": {"notes": ["Elastic constants in GPa (atoms relaxed under strains of about 1%, x along a and y in the plane of a and b): C₁₁ = 333, C₁₂ = 112, C₁₃ = 119, C₂₂ = 360, C₂₃ = 162, C₃₃ = 431, C₄₄ = 161, C₅₅ = 110, C₆₆ = 160.", "A polycrystal, by Hill's mean: bulk modulus 210 GPa, shear modulus 133 GPa, Young's modulus 329 GPa, Poisson's ratio 0.24.", "Held at the hybrid's lattice and not its own, and with its atoms relaxed, r²SCAN gives a bulk modulus of 214 GPa and a shear modulus of 129 GPa."]}, "run_times": {"this_calculation": ["r²SCAN relaxation in a fixed cell for the elastic constants, 7 runs (20 atoms, 96 k-points): from 15 s to 80 s (both of those: 5 steps) on 16 vCPUs, summing to 3.4 min.", "r²SCAN0 relaxation in a fixed cell for the elastic constants, 6 runs (20 atoms, 3×3×3 k-mesh): from 1.8 min (3 steps) to 4.6 min (4 steps) on 16 vCPUs, summing to 19 min.", "r²SCAN single point for the elastic constants, 12 runs (20 atoms): from 4 s (3×3×3 k-mesh) to 15 s (96 k-points) on 4 vCPUs (AMD EPYC), summing to 2.0 min.", "Together these used 6.0 vCPU-hours."]}}